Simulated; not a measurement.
{"formula": "Ba3Ga2Pb2", "space_group": "Immm", "property": "optical response and colour of a metal", "method": {"name": "r²SCAN", "program": "dft", "known_error": "In our tests on 21 metals, its reflectance near 633 nm missed the measured one by 4 percentage points in the median, but by 19 to 28 in copper, TiN and AuAl₂, and in an earlier test by 38 in VN."}, "notes": ["The spectrum is that of independent particles, without local fields or spin–orbit coupling. The free electrons' damping isn't calculated, but taken as 0.1 eV. The transitions between bands are smeared by 0.1 eV, and their lifetimes, which would smooth peaks and dips, are left out.", "A reflectance is a flat surface's at normal incidence, and the colour is that of its mirror reflection in daylight. They and ε are means over polarisations. The film is free-standing and has that mean ε, and the sunlight is AM1.5G. The sphere is far smaller than the wavelength, and a value for a range is a mean over photon energy.", "The lowest plasmon is taken as the first energy at which ε₁ rises through zero with an ε₂ under 2, or under 5 if that zero is sharp. The strongest peak of energy loss can lie far higher. Over 8 eV ε₁ often grazes zero, so the plasmon can be many eV wide, and another zero could have counted. Its energy hasn't been tested against measurement."], "structure": {"cell": {"a": 4.681, "b": 5.247, "c": 20.607}, "sites": [["Ba", "2a", 0, 0, 0], ["Ba", "4j", 0.5, 0, 0.1788], ["Ga", "4i", 0, 0, 0.441], ["Pb", "4j", 0.5, 0, 0.3629]], "relaxed_in": "r²SCAN", "starting_structure": "a calculated one from the Open Quantum Materials Database"}, "values": {"unscreened_plasma_energy_of_free_electrons_eV": 2.08, "least_unscreened_plasma_energy_over_polarisations_eV": 0.9, "polarisation_of_plasmon_and_onset": "along a", "lowest_plasmon_eV": 9.95, "interband_onset_eV": null, "reflectance_percent": {"450 nm": 44, "550 nm": 50, "633 nm": 49, "650 nm": 48}, "permittivity_at_633_nm": {"ε1": 6.9, "ε2": 22}, "interband_ε2": {"0.5 eV": 2.6, "0.75 eV": 13, "1 eV": 16, "1.25 eV": 14, "1.5 eV": 15, "2 eV": 22, "3 eV": 12, "5 eV": 5.4}, "colour_CIELAB": {"L*": 76, "a*": -2, "b*": 5, "C*": 5}, "sunlight_absorbed_by_an_opaque_piece_percent": 55, "daylight_through_a_10_nm_film_percent": 26, "width_of_hyperbolic_range_eV": 0.19, "absorption_of_a_small_sphere_in_water_um2_per_um3": {"400 to 700 nm": 15, "700 to 1350 nm": 4.3}, "mean_interband_ε2_from_800_to_2500_nm": 13}, "ground_state": {"method": "r²SCAN", "program": "dft", "energy_above_hull_meV_per_atom": 11, "magnetic_order": "none"}, "notes_on_the_results": {"notes": ["The free electrons' plasma energy is 2.08 eV (2.7 along a, 2.2 along b and 0.9 along c). The plasmon is given for light polarised along a, where the crystal conducts best. That polarisation's ε₁ first rises through zero at 0.49 eV, but with an ε₂ of 7.6 that is too damped to count as a plasmon. The lowest zero that is sharp, or has little loss, is the plasmon at 9.95 eV.", "Up to 8 eV, the mean ε₂ of the transitions between bands has a local peak of 22 at 2.0 eV. For light polarised along a, the ε₂ of the transitions between bands is already over 1 at 0.3 eV, the lowest energy that is looked at, so no onset is given. A clear window, in which it stays under 1 just above the plasmon, is looked for only where the plasmon lies under 5 eV.", "At 633 nm, by axis, ε is 6.1 + 36i along a, 9.2 + 8.5i along b and 5.3 + 22i along c. Depending on the polarisation, it reflects 61% along a, 34% along b and 52% along c, a contrast of 26 points by the unrounded values.", "The absorption of a small sphere of it in water has no strong, clear peak between 0.5 and 5 eV, but rises to 98 μm² per μm³ by 5 eV. The sphere's plasmon needs ε₁ near −3.5 and a small ε₂.", "From 0.3 eV, the lowest energy that is looked at, to 0.49 eV the crystal is hyperbolic: ε₁ is negative for one polarisation and positive for another, and in both larger in size than ε₂. The loss matters least at 0.32 eV, where ε is −40 + 22i along a, −31 + 15i along b and 22 + 4.7i along c. Its upper end is set by the negative ε₁, and just beyond it ε is −4.9 + 5.0i along b."]}, "run_times": {"this_property": ["r²SCAN single point with independent-particle optics (7 atoms, 243 k-points, 126 bands, k·p interpolation between the k-points): 90 s on 4 vCPUs (Intel Xeon)."]}}